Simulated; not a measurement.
{"formula": "GdAl3", "space_group": "R-3m", "property": "electric field gradients and quadrupole couplings", "method": {"name": "r²SCAN", "program": "dft", "known_error": "In our tests on 74 crystals, none a known magnet or with a U, 83 quadrupole couplings lay typically 10% from the measured ones, but small ones can be far off, and in four salts with nearly degenerate d orbitals Fe's Mössbauer splittings were mostly 1.6 to 3 times too large."}, "notes": ["The gradients are for atoms at rest. Vzz is the tensor's principal value of largest size. A coupling is the size of eQVzz/h, for the isotope's tabulated quadrupole moment Q (Stone, IAEA, INDC(NDS)-0833, 2021). A site's number counts its element's sites in the structure's order.", "Spin–orbit coupling is left out, which can move the gradients at and beside Gd. In our tests it moved some heavy elements' by next to nothing, and Bi's in Bi₂Se₃ by over half.", "The gradient at Gd1 and Gd2 is less sure than the known error says: in our tests on three metals, Gd's was 0.4 to 1.6 times the measured one.", "The gradients are those of the magnetic state, whose order, uneven filling of the orbitals or slight distortion can give a site a gradient or an asymmetry that the structure's symmetry forbids. Where it makes a site's atoms differ, the largest is given. An NQR line leaves out the hyperfine field of that order, which would split it.", "The remaining notes are on the crystal's structure and ground state.", "r²SCAN can choose the wrong magnetic order in a metal."], "caution": "Some of these results are doubtful; see the notes after them.", "structure": {"cell": {"a": 6.22, "c": 21.08}, "sites": [["Gd", "3a", 0, 0, 0], ["Gd", "6c", 0, 0, 0.2173], ["Al", "9e", 0.5, 0, 0], ["Al", "18h", 0.1451, 0.8549, 0.5566]], "relaxed_in": "r²SCAN", "starting_structure": "a calculated one from the Open Quantum Materials Database"}, "values": {"sites": {"Gd1": {"Vzz_1e21_V_per_m2": 4.68, "asymmetry": 0.04, "isotope": "155Gd", "quadrupole_coupling_size_MHz": 144, "highest_NQR_line_MHz": 71.9}, "Gd2": {"Vzz_1e21_V_per_m2": 0.81, "asymmetry": 0.16, "isotope": "155Gd", "quadrupole_coupling_size_MHz": 24.9, "highest_NQR_line_MHz": 12.5}, "Al1": {"Vzz_1e21_V_per_m2": 1.82, "asymmetry": 0.38, "isotope": "27Al", "quadrupole_coupling_size_MHz": 6.44, "highest_NQR_line_MHz": 1.88}, "Al2": {"Vzz_1e21_V_per_m2": 0.7, "asymmetry": 0.32, "isotope": "27Al", "quadrupole_coupling_size_MHz": 2.49, "highest_NQR_line_MHz": 0.734}}}, "ground_state": {"method": "r²SCAN", "program": "dft", "energy_above_hull_meV_per_atom": 11, "magnetic_order": "antiferromagnetic"}, "notes_on_the_results": {"notes": ["By Löwdin's projections, Al1's p orbital along the axis of Vzz holds 0.61 electrons, and the two across it 0.73 each on average; Al2's p orbital along the axis of Vzz holds 0.68 electrons, and the two across it 0.72 each on average. These counts move charge from anions to cations, so they compare only between sites with like neighbours, and to about 0.03 electron. In our tests an imbalance of under 0.2 electron followed the gradient poorly.", "At Gd1 and Gd2, a coarser mesh of k-points may change the gradient by up to a quarter, or by 0.04 × 10²¹ V/m² where it is small.", "The remaining notes are on the crystal's structure and ground state.", "The crystal lies 11 meV per atom above another structure of this formula, one from the Materials Project in space group P6_3/mmc."]}, "run_times": {"this_property": ["r²SCAN single point with electric field gradients, 2 runs (24 atoms, spin-polarised): 42 s (200 k-points) and 65 s (400 k-points) on 16 vCPUs (AMD EPYC).", "r²SCAN single point (24 atoms, 200 k-points, spin-polarised): 47 s on 16 vCPUs (AMD EPYC).", "Together these used 41 vCPU-minutes."]}}